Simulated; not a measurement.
{"material": "amorphous SiO₂/largely crystalline HfO₂ with an oxide layer of 50% In and 50% Nb", "family": "dipole layers between amorphous silica and largely crystalline hafnia", "design": {"dopant": "Nb", "codopant": "In", "share": 50}, "added_cations_1e14_per_cm2": {"In": 3.63, "Nb": 3.63}, "method": "Learned potentials made this structure. NEP89 quenched the two films, and PET-MAD relaxed them, and then, with every mass set to 25 u, melted the middle of the stack at 5000 K, held it at 3200 K for 4.5 ps, cooled it to 1400 K in 9 ps and then to 100 K, and relaxed it. r²SCAN at 500 eV (PAW, Γ point, dipole correction) then relaxed it for up to 12 steps, towards 0.12 eV/Å. Atoms tagged 0 stayed where the potentials put them, and those tagged 2 moved as one body. The undoped stacks' and crystalline oxides' values were calculated beforehand in the DFT code, with the same PAW files. A threshold shift is the vacuum step of a blank, which is the same stack with a layer of HfO₂, less this stack's.", "check_against_measurements": "This method missed its check: for six elements, differences between mean shifts were 0.32 V off, where 0.25 was allowed and predicting no change gives 0.44. That supports a large change's direction, and not its size. The other quantities are unchecked. No measured shift was compared for In. No measured shift was compared for Nb.", "limits": "There is no silicon channel, gate metal or fixed charge, and the layer was put at the interface by hand. The potentials have no explicit long-range electrostatics. PET-MAD's energies favour large dipoles more than r²SCAN's do, so it probably exaggerates differences between layers. The slab's free faces can set its gap. The melt's height is fixed by an assumed volume for each oxide, which the added thickness mostly repeats.", "note": "This is one small glass. Its step scatters from glass to glass by 0.6 to 1.2 V, depending on the layer, so only the mean of many is a prediction. A state's shares are as the DFT code divides it among the atoms, and another division would give other shares.", "zero_of_the_shifts": "The blank only adds HfO₂ to HfO₂, which should shift nothing, yet its vacuum step lies 0.26 ± 0.05 V from that of the stack with no layer, for an unknown cause. So the zero of these shifts is unsure by about that much, and those from the blank were mostly more negative than the measured ones. This layer's mean shift is negative from the blank and positive from the stack with no layer, so the calculation doesn't show which way it moves a threshold.", "threshold_shift_of_all_cells_V": {"mean": -0.036, "standard_error": 0.068, "cells": 126, "mean_from_the_stack_with_no_layer": 0.229}, "r2SCAN": {"vacuum_step_hafnia_less_silica_eV": -1.451, "slab_gap_eV": 3.438, "highest_filled_state_shares": {"O": 0.95, "Si": 0.02, "Hf": 0.02, "In": 0.01, "Nb": 0.0}, "lowest_empty_state_shares": {"O": 0.32, "Si": 0.01, "Hf": 0.01, "In": 0.01, "Nb": 0.65}, "threshold_shift_V": 0.485, "largest_force_left_eV_per_angstrom": 0.1, "dopants": {"In": {"effective_coordination_number": 5.4, "oxygen_bond_angstrom": 2.173, "share_of_its_oxygens_on_Si": 0.21, "share_of_its_oxygens_on_Hf": 0.53}, "Nb": {"effective_coordination_number": 4.31, "oxygen_bond_angstrom": 1.901, "share_of_its_oxygens_on_Si": 0.29, "share_of_its_oxygens_on_Hf": 0.29}}, "Si_O_Si_bridges": 44, "oxygens_on_one_Si": 8, "O_O_bonds": 0}, "HSE06_on_that_structure": {"vacuum_step_hafnia_less_silica_eV": -1.514, "slab_gap_eV": 4.556}, "structure_from_the_learned_potentials": {"cell_angstrom": [10.5, 10.5, 29.0], "elements": "O Si Si Si O O O Si O O O O O O O Si O O Si Si O O Si O O Si O O Si O Si O Si O Si O O O Si O O O O O Si Si O O O Si O O O O Si O O Si O O O O O Si O Si O Si Si Si O O O O Hf O O O Hf Hf O Hf O Hf Hf O O Hf O O O O Hf O O O O Hf Hf O O O Hf O O Hf O O O O Hf O Hf Hf O O Hf Hf Hf O O O O O O O O O Hf O O Hf Hf Hf Hf O O O O Hf O O O O O In O Nb O O O O O In O O O O In O O Nb O In Nb O O Nb", "tags": "000101011001010100111011011100010111100000010000100101010111101011000101121212111112222212121112122222221121222112121211212212111121221211222111111111111111111111111111", "positions_angstrom": [[7.743, 0.365, 5.362], [9.655, 6.299, 7.981], [7.18, 1.645, 6.238], [8.628, 6.938, 10.904], [1.966, 5.513, 5.564], [2.603, 3.984, 9.445], [10.245, 7.582, 7.196], [1.921, 9.552, 10.079], [2.566, 0.542, 10.421], [6.762, 8.245, 5.168], [7.498, 1.3, 7.816], [0.365, 10.158, 10.246], [8.402, 5.485, 7.331], [6.835, 9.891, 12.524], [0.429, 5.288, 7.903], [9.421, 1.96, 13.132], [3.124, 0.401, 6.589], [3.268, 7.054, 7.327], [2.723, 9.112, 12.678], [1.946, 3.688, 10.878], [7.159, 6.262, 10.714], [9.973, 4.476, 5.611], [5.563, 6.419, 10.88], [5.4, 7.97, 11.312], [5.882, 6.712, 7.155], [4.06, 7.239, 14.453], [8.657, 8.513, 11.346], [7.395, 10.284, 9.936], [1.796, 0.036, 7.459], [5.55, 1.588, 6.038], [4.544, 6.226, 7.913], [2.264, 8.497, 11.23], [3.195, 3.532, 8.005], [9.353, 6.784, 9.47], [10.336, 4.929, 12.619], [9.508, 3.492, 12.514], [4.234, 5.607, 14.495], [1.057, 1.199, 8.353], [6.973, 10.341, 8.364], [4.412, 6.795, 5.029], [4.245, 4.676, 7.531], [9.366, 8.758, 5.177], [4.045, 2.17, 8.114], [3.202, 3.25, 11.814], [7.913, 9.271, 5.757], [8.308, 4.665, 5.933], [7.144, 5.593, 5.13], [2.264, 9.379, 8.504], [7.276, 5.422, 14.412], [2.872, 6.86, 5.749], [5.365, 10.351, 8.006], [4.752, 6.339, 9.491], [7.734, 9.245, 7.406], [9.55, 0.189, 16.113], [6.051, 6.814, 5.544], [0.808, 2.508, 10.704], [7.751, 3.126, 5.907], [8.061, 10.029, 11.425], [1.822, 10.25, 13.359], [4.18, 9.823, 12.546], [2.798, 7.786, 13.641], [1.903, 3.441, 6.993], [9.391, 6.099, 12.025], [0.908, 4.65, 6.47], [1.139, 4.87, 11.601], [5.534, 8.954, 12.562], [0.64, 10.018, 6.488], [0.274, 8.526, 5.996], [4.538, 0.976, 7.156], [1.08, 1.13, 9.969], [1.712, 7.989, 5.359], [9.006, 0.752, 12.033], [9.023, 3.894, 15.925], [2.121, 5.78, 22.15], [9.712, 2.248, 19.83], [10.094, 2.285, 21.944], [5.876, 9.262, 18.503], [2.122, 9.28, 22.153], [4.454, 2.289, 19.867], [4.446, 5.767, 19.857], [5.813, 2.202, 18.411], [9.761, 5.783, 19.77], [6.871, 7.794, 16.588], [3.588, 9.279, 23.55], [6.252, 0.536, 22.448], [7.367, 2.287, 22.151], [4.839, 5.785, 21.966], [6.252, 7.534, 22.449], [4.149, 7.516, 16.053], [4.882, 0.533, 23.923], [5.734, 5.86, 18.264], [7.698, 4.036, 23.967], [9.867, 9.288, 19.857], [5.956, 4.078, 20.247], [0.413, 6.199, 18.098], [7.364, 9.286, 22.154], [3.231, 9.307, 18.11], [3.587, 2.279, 23.55], [8.844, 2.284, 23.531], [10.137, 7.535, 23.898], [7.696, 0.537, 23.966], [10.093, 5.784, 21.943], [3.586, 5.779, 23.548], [4.839, 9.285, 21.967], [0.748, 7.526, 20.288], [1.923, 0.528, 18.504], [2.439, 7.529, 23.967], [8.645, 0.473, 19.971], [2.44, 4.029, 23.966], [4.883, 7.531, 23.924], [1.008, 0.53, 22.431], [5.429, 8.008, 13.917], [1.948, 7.587, 18.633], [1.008, 4.029, 22.429], [3.362, 0.516, 20.033], [2.439, 0.529, 23.971], [7.127, 3.964, 18.579], [8.844, 5.783, 23.531], [1.918, 4.003, 18.449], [3.424, 4.04, 20.098], [10.138, 4.031, 23.899], [9.55, 7.698, 15.871], [10.135, 0.534, 23.899], [4.883, 4.033, 23.925], [5.931, 7.468, 20.333], [4.84, 2.286, 21.968], [5.928, 0.521, 20.326], [3.955, 0.105, 15.243], [4.484, 9.321, 19.926], [3.392, 7.576, 20.08], [2.122, 2.278, 22.153], [7.151, 7.46, 18.71], [1.007, 7.53, 22.429], [8.843, 9.284, 23.531], [7.092, 0.615, 18.562], [7.366, 5.785, 22.152], [8.468, 9.162, 18.211], [8.663, 4.013, 20.028], [7.698, 7.534, 23.965], [6.252, 4.035, 22.449], [10.093, 9.284, 21.944], [1.097, 4.037, 16.628], [0.711, 0.512, 20.274], [8.3, 2.281, 18.226], [1.68, 0.92, 16.341], [10.384, 2.256, 16.169], [2.962, 5.789, 18.32], [4.22, 4.03, 13.217], [0.454, 2.086, 18.282], [0.686, 4.099, 20.104], [5.749, 3.228, 13.641], [8.143, 2.069, 14.156], [0.703, 9.272, 18.34], [5.901, 6.024, 16.091], [4.912, 5.374, 11.933], [3.145, 2.771, 14.366], [0.252, 1.774, 14.079], [8.247, 5.741, 18.278], [5.074, 9.367, 16.507], [8.698, 7.541, 20.081], [3.031, 2.31, 18.31], [8.564, 9.207, 16.299], [0.336, 5.303, 14.077], [10.315, 5.659, 16.014], [7.399, 3.692, 14.922], [6.368, 3.946, 16.514], [6.897, 10.472, 16.503], [2.488, 1.03, 14.68]]}, "structure_after_r2SCAN": {"cell_angstrom": [10.5, 10.5, 29.0], "elements": "O Si Si Si O O O Si O O O O O O O Si O O Si Si O O Si O O Si O O Si O Si O Si O Si O O O Si O O O O O Si Si O O O Si O O O O Si O O Si O O O O O Si O Si O Si Si Si O O O O Hf O O O Hf Hf O Hf O Hf Hf O O Hf O O O O Hf O O O O Hf Hf O O O Hf O O Hf O O O O Hf O Hf Hf O O Hf Hf Hf O O O O O O O O O Hf O O Hf Hf Hf Hf O O O O Hf O O O O O In O Nb O O O O O In O O O O In O O Nb O In Nb O O Nb", "tags": "000101011001010100111011011100010111100000010000100101010111101011000101121212111112222212121112122222221121222112121211212212111121221211222111111111111111111111111111", "positions_angstrom": [[7.743, 0.365, 5.362], [9.655, 6.299, 7.981], [7.18, 1.645, 6.238], [8.554, 6.843, 10.892], [1.966, 5.513, 5.564], [2.558, 3.971, 9.439], [10.245, 7.582, 7.196], [1.834, 9.515, 10.06], [2.458, 0.493, 10.474], [6.762, 8.245, 5.168], [7.498, 1.3, 7.816], [0.271, 10.119, 10.174], [8.402, 5.485, 7.331], [6.699, 9.77, 12.532], [0.429, 5.288, 7.903], [9.272, 1.853, 13.125], [3.124, 0.401, 6.589], [3.268, 7.054, 7.327], [2.567, 9.006, 12.648], [1.87, 3.623, 10.846], [7.099, 6.144, 10.701], [9.973, 4.476, 5.611], [5.5, 6.277, 10.898], [5.313, 7.798, 11.408], [5.882, 6.712, 7.155], [3.848, 7.099, 14.421], [8.541, 8.409, 11.366], [7.326, 10.224, 9.943], [1.796, 0.036, 7.459], [5.55, 1.588, 6.038], [4.544, 6.226, 7.913], [2.13, 8.421, 11.181], [3.195, 3.532, 8.005], [9.313, 6.759, 9.469], [10.242, 4.814, 12.628], [9.421, 3.375, 12.507], [4.037, 5.467, 14.42], [1.057, 1.199, 8.353], [6.973, 10.341, 8.364], [4.412, 6.795, 5.029], [4.245, 4.676, 7.531], [9.366, 8.758, 5.177], [4.045, 2.17, 8.114], [3.112, 3.08, 11.746], [7.913, 9.271, 5.757], [8.308, 4.665, 5.933], [7.144, 5.593, 5.13], [2.264, 9.379, 8.504], [7.022, 5.26, 14.45], [2.872, 6.86, 5.749], [5.365, 10.351, 8.006], [4.719, 6.308, 9.49], [7.734, 9.245, 7.406], [9.225, -0.014, 16.128], [6.051, 6.814, 5.544], [0.699, 2.482, 10.651], [7.751, 3.126, 5.907], [7.936, 9.921, 11.442], [1.637, 10.111, 13.34], [4.033, 9.704, 12.533], [2.626, 7.646, 13.558], [1.903, 3.441, 6.993], [9.33, 5.985, 11.99], [0.908, 4.65, 6.47], [1.101, 4.764, 11.675], [5.389, 8.841, 12.604], [0.64, 10.018, 6.488], [0.274, 8.526, 5.996], [4.538, 0.976, 7.156], [1.001, 1.093, 9.957], [1.712, 7.989, 5.359], [8.879, 0.641, 12.035], [8.753, 3.719, 15.949], [1.669, 5.562, 22.156], [9.308, 2.027, 19.83], [9.642, 2.067, 21.949], [5.486, 9.05, 18.482], [1.67, 9.063, 22.158], [4.051, 2.074, 19.872], [4.042, 5.559, 19.854], [5.421, 1.993, 18.416], [9.344, 5.562, 19.781], [6.554, 7.584, 16.59], [3.135, 9.061, 23.556], [5.8, 0.318, 22.454], [6.915, 2.07, 22.156], [4.387, 5.568, 21.972], [5.8, 7.316, 22.454], [3.832, 7.335, 16.024], [4.43, 0.315, 23.928], [5.342, 5.644, 18.251], [7.246, 3.818, 23.973], [9.462, 9.075, 19.859], [5.533, 3.87, 20.25], [0.027, 5.958, 18.126], [6.912, 9.068, 22.159], [2.841, 9.089, 18.119], [3.135, 2.061, 23.556], [8.392, 2.067, 23.537], [9.684, 7.317, 23.903], [7.244, 0.32, 23.972], [9.641, 5.566, 21.949], [3.134, 5.562, 23.554], [4.387, 9.067, 21.973], [0.322, 7.307, 20.296], [1.539, 0.309, 18.506], [1.987, 7.311, 23.972], [8.228, 0.256, 19.972], [1.987, 3.812, 23.972], [4.431, 7.313, 23.929], [0.556, 0.312, 22.437], [5.226, 7.933, 13.986], [1.55, 7.374, 18.657], [0.555, 3.812, 22.434], [2.946, 0.294, 20.042], [1.987, 0.311, 23.977], [6.731, 3.741, 18.592], [8.392, 5.566, 23.536], [1.535, 3.791, 18.479], [3.013, 3.833, 20.108], [9.686, 3.813, 23.905], [9.252, 7.501, 15.91], [9.683, 0.316, 23.904], [4.431, 3.815, 23.93], [5.512, 7.26, 20.322], [4.388, 2.068, 21.973], [5.505, 0.297, 20.319], [3.67, -0.031, 15.248], [4.084, 9.109, 19.916], [2.977, 7.369, 20.1], [1.67, 2.06, 22.158], [6.768, 7.258, 18.714], [0.555, 7.313, 22.434], [8.391, 9.066, 23.536], [6.708, 0.404, 18.554], [6.914, 5.567, 22.157], [8.104, 8.948, 18.217], [8.242, 3.789, 20.039], [7.245, 7.316, 23.971], [5.8, 3.817, 22.455], [9.64, 9.066, 21.949], [0.813, 3.817, 16.627], [0.285, 0.308, 20.279], [7.915, 2.066, 18.226], [1.386, 0.745, 16.345], [10.067, 2.041, 16.177], [2.578, 5.588, 18.333], [4.06, 3.859, 13.177], [0.073, 1.882, 18.288], [0.262, 3.879, 20.121], [5.572, 3.023, 13.605], [7.983, 1.948, 14.129], [0.312, 9.063, 18.358], [5.589, 5.807, 16.103], [4.841, 5.183, 11.89], [2.946, 2.63, 14.318], [0.078, 1.617, 14.092], [7.849, 5.527, 18.298], [4.754, 9.175, 16.47], [8.281, 7.328, 20.092], [2.648, 2.099, 18.338], [8.236, 8.995, 16.298], [0.16, 5.199, 14.107], [10.037, 5.458, 16.028], [7.145, 3.522, 14.912], [6.08, 3.732, 16.491], [6.571, 10.27, 16.506], [2.215, 0.913, 14.685]]}, "run_times": ["melt and quench of 2 cells with the learned potential PET-MAD, 64 runs (168 atoms): 4,223 to 6,777 s each on 4 vCPUs (AMD EPYC).", "r²SCAN relaxation, 127 runs (168 atoms): 143 to 1,041 s each on 16 vCPUs (AMD EPYC, Intel Xeon).", "HSE06 single point, 4 runs (168 atoms): 606 to 761 s each on 16 vCPUs (AMD EPYC, Intel Xeon)."]}